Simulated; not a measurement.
{"formula": "SrAlH5", "space_group": "Pbcm", "property": "Seebeck coefficient against doping and temperature", "of": {"carriers": "electrons"}, "method": {"name": "Boltzmann equation at a constant relaxation time, on r²SCAN's bands with spin–orbit coupling", "program": "The DFT code and BoltzTraP2 26.3.1", "known_error": "In our only tests with gaps over 1 eV in r²SCAN, on three oxides and TiCoSb, whose gaps reach 2.2 eV, it fell short of all 14 measured coefficients, typically by a third. Our checks add no k-points between the lines that a note describes, so a value can occasionally be off by several times what they show, above all where many bands cross near an edge, as in a supercell."}, "notes": ["Each mass is that of one parabolic band with as many electrons and the same conductivity or Seebeck coefficient.", "The values without an axis are for grains of all orientations side by side.", "While one sign of carrier conducts, the coefficient depends on how the relaxation time changes with energy, and not on its length. The second set of values has scattering in proportion to the density of states, which in doped crystals missed measurements by more, nearly always falling short, and sometimes had the wrong sign.", "The highest power factor is sought among the dopings of 10¹⁷ to 10²¹ per cm³ that give the coefficient the carriers' own sign, and leave the Fermi level within 0.5 eV of the gap.", "Doping only moves the Fermi level in the static crystal's bands, which is crude at 10²¹ per cm³. Phonon drag and polarons are left out, and whether the crystal can be so doped or so heated isn't calculated.", "The remaining notes are on the crystal's structure and ground state.", "A real form can lie above another if it is made at high pressure or temperature. DFT can also misrank two forms, as r²SCAN puts rutile above anatase, and hcp Co above bcc.", "The gap in r²SCAN is typically 20 to 30% too narrow, by our tests."], "values": {"net_doping_per_cm3": [1e+18, 1e+19, 1e+20, 1e+21], "seebeck_coefficient_microvolt_per_K": {"300 K": [-466, -271, -103, -25], "600 K": [-555, -358, -172, -55], "900 K": [-610, -412, -221, -83]}, "seebeck_coefficient_with_scattering_by_density_of_states_microvolt_per_K": {"300 K": [-426, -232, -72, -5], "600 K": [-508, -312, -129, -19], "900 K": [-557, -360, -170, -32]}, "seebeck_coefficient_by_axis_microvolt_per_K": {"a": {"300 K": [-455, -260, -91, -24], "600 K": [-538, -341, -155, -51], "900 K": [-590, -393, -203, -78]}, "b": {"300 K": [-465, -270, -102, -22], "600 K": [-554, -356, -171, -52], "900 K": [-607, -410, -219, -78]}, "c": {"300 K": [-490, -294, -119, -32], "600 K": [-580, -383, -193, -65], "900 K": [-636, -438, -245, -97]}}, "conductivity_over_relaxation_time_1e18_per_ohm_m_s": {"300 K": [0.044, 0.44, 4.4, 35], "600 K": [0.043, 0.43, 4.2, 35], "900 K": [0.041, 0.41, 4.0, 35]}, "conductivity_over_relaxation_time_by_axis_1e18_per_ohm_m_s": {"a": {"300 K": [0.027, 0.27, 2.3, 13], "600 K": [0.023, 0.23, 2.1, 13], "900 K": [0.02, 0.2, 1.9, 13]}, "b": {"300 K": [0.088, 0.88, 8.5, 66], "600 K": [0.084, 0.84, 8.2, 65], "900 K": [0.08, 0.8, 7.8, 64]}, "c": {"300 K": [0.018, 0.19, 2.2, 26], "600 K": [0.022, 0.22, 2.3, 26], "900 K": [0.023, 0.23, 2.4, 26]}}, "fermi_level_above_the_conduction_band_bottom_eV": {"300 K": [-0.08, -0.01, 0.09, 0.4], "600 K": [-0.21, -0.08, 0.06, 0.39], "900 K": [-0.36, -0.18, 0.02, 0.38]}, "conductivity_mass_in_electron_masses": {"300 K": [0.63, 0.63, 0.65, 0.8], "600 K": [0.65, 0.66, 0.67, 0.81], "900 K": [0.68, 0.68, 0.7, 0.82]}, "seebeck_mass_in_electron_masses": {"300 K": [0.81, 0.81, 0.8, 0.82], "600 K": [0.81, 0.81, 0.81, 0.93], "900 K": [0.82, 0.82, 0.83, 0.96]}, "highest_power_factor_over_relaxation_time_1e10_W_per_m_K2_s": {"300 K": 4.8, "600 K": 13, "900 K": null}, "doping_at_that_power_factor_per_cm3": {"300 K": 6e+19, "600 K": 2e+20, "900 K": null}, "seebeck_coefficient_at_that_power_factor_microvolt_per_K": {"300 K": -136, "600 K": -135, "900 K": null}, "gap_of_these_bands_eV": 3.4}, "structure": {"cell": {"a": 4.633, "b": 12.482, "c": 5.023}, "sites": [["Sr", "4d", 0.2227, 0.0966, 0.25], ["Al", "4d", 0.2212, 0.8358, 0.25], ["H", "4c", 0.9527, 0.25, 0], ["H", "4d", 0.0993, 0.4077, 0.25], ["H", "4d", 0.4871, 0.2617, 0.25], ["H", "8e", 0.3185, 0.5785, 0.5022]], "relaxed_in": "r²SCAN", "starting_structure": "a measured one, of the deuterated compound, from the Crystallography Open Database"}, "ground_state": {"method": "r²SCAN", "program": "dft", "energy_above_hull_meV_per_atom": 8, "magnetic_order": "none"}, "notes_on_the_results": {"notes": ["The bands have a gap of 3.40 eV, against a gap of 3.40 eV without spin–orbit coupling.", "The sums count the calculated bands' states within 1.2 eV of the band edges, with BoltzTraP2's limit on the Fermi function's argument (fd._FD_XMAX) set to 60. For the second set, our script finds the mean squared velocity at each energy in bins of 0.005 meV, on up to eight randomly shifted k-meshes.", "BoltzTraP2 interpolated the bands from 1,080 k-points that symmetry leaves distinct, and misses further points near the edges by about 1 meV. The crystal's lattice planes lie up to 12.5 Å apart, so each k-point near a band edge was put on a line of 16 across the zone, at right angles to those planes. As a check, the sums were repeated with lines of half as many, and with a Fourier series that is smoother from one line to the next, each time with other random shifts. That changes the given tables of Seebeck coefficients and conductivities by 3% or less, with a coefficient's size taken as at least 86 μV/K and at most 500. Any that it changes by over 5%, or doesn't give, is null, as is an axis's coefficient wherever its conductivity is. So is any mass or power factor that rests on one, or itself changes by over 10%, or whose best doping isn't settled.", "The remaining notes are on the crystal's structure and ground state.", "The crystal lies 8 meV per atom above another structure of this formula, one from the Materials Project in space group P2_12_12_1."]}, "run_times": {"this_property": ["r²SCAN+SOC single point with band energies, 3 runs (28 atoms, 32 k-points): from 10 s (bands at 38 k-points) to 28 s (bands at 142 k-points) on 16 vCPUs, summing to 59 s.", "r²SCAN+SOC single point with band energies, 4 runs (28 atoms, 32 k-points, bands at 210 k-points): 38 to 71 s each on 16 vCPUs (Intel Xeon), summing to 3.6 min.", "BoltzTraP2, band interpolation and Boltzmann transport, 3 runs (28 atoms, 10 bands): from 10 s (569 irreducible k-points) to 26 s (1,080 irreducible k-points) on 4 vCPUs (AMD EPYC), summing to 54 s.", "Together these used 78 vCPU-minutes."]}}